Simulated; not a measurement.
{"step": "Ni(CH2CHCH2)(Cp)* → Ni(CH2CHCH)(Cp)* + H*", "covered_by": "Cl*, 6 in the cell, or 5.2 a nm²", "abbreviations": {"Cp": "cyclopentadienyl, C5H5"}, "face": "NiSi(111)", "about": "Part of a network of reactions for the thermal atomic layer deposition of NiSi on itself. The slab was cut from the crystal at rev-vdW-DF2's lattice (a = 5.156, b = 3.364, c = 5.600 Å), and is 8.2 Å thick, with its lowest 57% of atoms held and Ni and Si outermost. In rev-vdW-DF2 it had the lowest surface energy, by only 1 to 3%, of 39 endings of 9 low-index faces that aren't polar, each in its smallest cell, at chemical potentials midway between those of the film's equilibria with its two neighbouring solids. In rev-vdW-DF2's tests of this slab with Cl, CO and an adatom, a finer k-mesh than the energies' moved an energy of adsorption by up to 0.01 eV (0.8%), a wider cell (where the site was the same) by 0.009 eV (0.7%), and more held layers by 0.03 eV (2.3%), where the percentages are of those energies' mean size.", "method": "Plane-wave PAW DFT in our DFT code. rev-vdW-DF2 made the structures and vibrations, from starts that learned potentials proposed, and r²SCAN+rVV10, optB88-vdW and RPBE are single points on those structures. optB88-vdW is close kin to rev-vdW-DF2, so their agreement shows little. RPBE has no dispersion, so it binds large fragments too weakly, to the slab and to each other. A star marks what is adsorbed. Energies are electronic, with no zero-point energy unless they say so. PET-MAD ran with D3 dispersion. The slab is Ni42Si48, with its lowest 51 atoms held, in a cell of 1.16 nm² by 27.5 Å, with a dipole correction. Its k-mesh is 2×2 shifted for structures and 3×3 shifted for energies, which are extrapolated from a Gaussian smearing of 0.2 eV. Each energy had a search for lower electronic states. rev-vdW-DF2's also tested for a magnet, and the other methods have spin only where it found one. In a bond or a structure the slab's atoms are marked (s) and the layer's (l), and z is from the slab's highest atom under the layer alone. Atoms count as bonded within 1.22 times the sum of their covalent radii plus 0.1 Å, and hollows of different stacking aren't told apart. Wavenumbers are with the slab held still, so by the reduced mass the stretch of a bond to one of its atoms is too low, by up to about half where that atom is much the lighter. The layer is held still too, so the stretch of a heavy atom's bond to one of its light atoms can be several times too low. The layer's copies are spectators, and whatever the equation names is added to them. Every structure has that same count, which stay whole on the slab but are arranged anew, and its energy is taken against the layer alone, as its own search arranged it, which needn't be the lowest way. What is added can squeeze the spectators into the rest of a small cell, which can cost more than on a wide face at this coverage. Only a metal atom that is added, bare or in a complex, may bond to spectators, and not if one of its ligands is their like. Any other bond to one counts as another species, and so as another step. Whether such a layer would form, or last at a process's temperature, isn't tested here. Each reactant and product is at its lowest found, in a cell of its own with the whole layer. But Ni(CH2CHCH2)(Cp)* was sought by landing the free molecule, so a lower form may lie behind a barrier. A path may pass through such a form, and the values still count from the given one.", "the_layer_alone_in_rev-vdW-DF2": {"copies_by_their_bonds": {"Cl to 1 Si": 6}}, "search": "The learned potential PET-MAD began 18 scans and 40 guesses with the bonds half made, tried tops in 80 further arrangements of the spectators, and refined the lowest. A further search put DFT's top on the clean face among the spectators. DFT tried only the lowest few paths, and a lower one may exist. Moves between sites, of the spectators too, are taken to be faster than the step.", "known_errors": ["Against 15 barriers of small molecules on Ru, Rh, Ir and NiAl, derived from measurements (three are those of functionals that match molecular beams, one of them RPBE), the mean absolute error was 0.41 eV (46% of the mean size) in rev-vdW-DF2, 0.50 (55%) in r²SCAN+rVV10, 0.35 (39%) in optB88-vdW and 0.16 (18%) in RPBE. On average rev-vdW-DF2 put the 7 from the gas 0.56 eV (77%) too low, the 5 splittings on the surface 0.29 eV (31%) too low and the 3 recombinations 0.28 eV (22%) too high. In rev-vdW-DF2, 29 differences between them of over 0.2 eV (0.87 on average) were 58% off, and 86% had the right sign. So rev-vdW-DF2 missed our pass mark (0.2 eV and 25%, with differences under 50% off and 85% right in sign). RPBE met it. Trends between faces are barely tested. No measured case had a halogen, a precursor or a large ligand, or was on Mo or a silicide.", "In all 26 whole reactions that were checked against tabulated enthalpies (of metal halides, carbonyls and RuO₄), all four methods put the way from the gaseous precursor to the film too far uphill, by a mean 1.6 to 1.9 eV a molecule (47% to 57% of the mean size). Their spread doesn't show this error, and how it's shared among the steps is unknown.", "That check is of clean faces. Among spectators only two values were checked, water's binding among O on Ru and CO's barrier to burning among O on Rh (with 0.44 of a layer, against the measured 0.5), and the mean absolute error was 0.18 eV (20% of the mean size) in rev-vdW-DF2, 0.33 (37%) in r²SCAN+rVV10, 0.18 (21%) in optB88-vdW and 0.27 (30%) in RPBE. These are too few for a pass.", "A lower arrangement may exist. A fragment that is no step's reactant has seldom had such a start.", "Of 161 random states and tops on covered faces, a search twice as long from another seed found one lower by over 0.1 eV for 29 (18%), by 1.12 eV at most, and only a higher one for 25. It found one for 1 of the 2 that had none.", "In 14 random cases with no spin in the narrower cells, VASP's r²SCAN+rVV10 gave the saddles' heights over their two ends within 0.008 eV of this program's on average (1.0% of their mean size), and 0.04 eV at worst."], "outcome": "The top is a saddle that was converged on DFT's forces, with a negative curvature along its mode. DFT relaxations from its two sides gave the structures before and after it. Those could stop at 0.05 eV/Å, so either may be a shelf and no true minimum.", "top_above_the_reactants_eV": {"covered": {"rev-vdW-DF2": 0.67, "r²SCAN+rVV10": 0.61, "optB88-vdW": 0.75, "RPBE": 1.44, "range": "0.83 eV, 96% of their mean size (0.14 eV without RPBE)"}, "clean": {"rev-vdW-DF2": 1.24, "r²SCAN+rVV10": 1.25, "optB88-vdW": 1.41, "RPBE": 1.43}}, "top_above_the_free_molecule_eV": {"covered": {"rev-vdW-DF2": -0.01, "r²SCAN+rVV10": -0.12, "optB88-vdW": -0.11, "RPBE": 1.72, "range": "1.84 eV, 376% of their mean size (0.11 eV without RPBE)", "signs": "differ, but only by RPBE's"}, "clean": {"rev-vdW-DF2": -0.68, "r²SCAN+rVV10": -0.9, "optB88-vdW": -0.63, "RPBE": 0.86}}, "rise_of_the_top_from_the_clean_face_eV": {"rev-vdW-DF2": 0.67, "r²SCAN+rVV10": 0.78, "optB88-vdW": 0.52, "RPBE": 0.86, "range": "0.34 eV, 48% of their mean size (0.26 eV without RPBE)", "signs": "agree"}, "rates": {"about": "By transition-state theory, at kT/h over the highest in free energy of the top and the two sides, with no tunnelling, diffusion or count of equivalent paths. Where two fragments meet, a constant is per site, and is to be multiplied by both coverages. The adsorbate's atoms vibrate harmonically on a rigid slab, with imaginary modes and those under 50 cm⁻¹ raised to that, which understates the entropy of what is loosely bound. They leave out the layer's own vibrations and the entropy of its arrangements. The products apart have no energy here, so no rise to them is counted.", "°C": [200, 300, 400], "forward": {"rev-vdW-DF2_zero_point_change_to_the_top_eV": -0.15, "rev-vdW-DF2_prefactor_over_the_top_at_300_°C_per_s": "2.4e+11", "log10_rate_constant_per_s": {"rev-vdW-DF2": [5.7, 6.7, 7.5], "r²SCAN+rVV10": [6.4, 7.3, 7.9], "optB88-vdW": [4.9, 6.1, 6.9], "RPBE": [-2.4, 0.0, 1.7], "range": [8.8, 7.3, 6.2], "range_without_RPBE": [1.5, 1.2, 1.0]}}, "from_the_gas": {"about": "Of an ideal gas that is trapped at every collision, and then either leaves or takes this step, on 15 sites a nm². It assumes a free way to where the path begins, which may be a ready hole in the layer, so the real chance may be orders of magnitude lower.", "collisions_per_site_and_s_at_10_Pa": [6300.0, 5700.0, 5300.0], "log10_chance_per_collision_if_the_way_in_is_free": {"rev-vdW-DF2": [-4.6, -4.7, -4.7], "r²SCAN+rVV10": [-3.5, -3.7, -3.9], "optB88-vdW": [-3.5, -3.8, -3.9], "RPBE": [-23.0, -19.9, -17.6], "range": [19.5, 16.2, 13.7], "range_without_RPBE": [1.1, 1.0, 0.8]}}}, "in_rev-vdW-DF2": {"apart": {"Ni(CH2CHCH2)(Cp)*": "it lies clear of the slab"}, "along_the_path": {"before": {"eV_against_the_top_on_the_structures_mesh": -0.21, "parting_C2–H3_Å": 1.18, "bonded": "C to 1 Si"}, "top": {"eV_against_the_top_on_the_structures_mesh": 0.0, "parting_C2–H3_Å": 1.55, "bonded": "C to 1 Si"}, "after": {"eV_against_the_top_on_the_structures_mesh": -0.44, "parting_C2–H3_Å": 2.6, "bonded": "C to 1 Si; H to 1 Ni"}}, "at_the_top": {"bonds_to_the_slab_Å": {"C2–Si(s)": [1.93]}, "own_bonds_Å": {"Ni1–C2": 2.1, "Ni1–H3": 1.62, "Ni1–C5": 1.95, "C2–C5": 1.44, "Ni1–C7": 2.05, "C5–C7": 1.41, "Ni1–C10": 2.08, "Ni1–C12": 2.06, "C10–C12": 1.42, "Ni1–C14": 2.16, "C12–C14": 1.45, "Ni1–C16": 2.18, "C14–C16": 1.41, "Ni1–C18": 2.09, "C10–C18": 1.43, "C16–C18": 1.44}, "bader_charge_e": -0.11, "bader_charges_e": {"Ni1": 0.59, "C2": -0.68, "C5": -0.06, "C7": -0.1, "C10": -0.1, "C12": -0.11, "C14": -0.09, "C16": -0.08, "C18": -0.1}, "work_function_eV": {"the_layer_alone": 5.55, "with_it": 4.13}, "wavenumbers_cm-1": "745i 50 54 79 83 104 129 144 223 264 311 321 353 388 455 541 561 571 581 666 734 773 811 813 820 850 881 895 914 924 954 964 977 1009 1039 1042 1058 1112 1190 1202 1244 1253 1324 1333 1371 1392 1432 1458 3015 3038 3062 3132 3134 3139 3146 3158 3166", "to_the_nearest_spectators_Å": ["H11–Cl(l) 2.58", "H4–Cl(l) 2.73", "H9–Cl(l) 2.84"], "structure_Å": "Ni1 0.00 0.00 3.08; C2 -1.23 1.21 1.88; H3 -0.50 -0.12 1.55; H4 -2.28 0.97 2.07; C5 -0.54 1.87 2.96; H6 -1.11 2.23 3.83; C7 0.87 1.85 2.95; H8 1.42 2.21 3.82; H9 1.43 1.83 2.02; C10 1.10 -1.73 3.44; H11 1.87 -2.09 2.77; C12 1.28 -0.79 4.50; H13 2.22 -0.31 4.77; C14 0.00 -0.60 5.16; H15 -0.18 0.07 6.00; C16 -0.95 -1.38 4.48; H17 -2.02 -1.43 4.69; C18 -0.29 -2.05 3.40; H19 -0.76 -2.71 2.67; Si(s) -0.84 1.38 0.00; Cl(l) 4.34 -1.87 2.07; Cl(l) -3.26 -1.57 1.82; Cl(l) 4.24 1.48 2.06"}}, "notes": ["Ni(CH2CHCH2)(Cp)* is bound differently on the clean face (Ni to 1 Si; C to 1 Si), so the two faces' values are of unlike states.", "The two faces' tops are bound in unlike ways, so their difference includes a change of path.", "In RPBE the reactant lies above the free molecule at this structure, so barriers and rates from that state mean little there."], "doubts": ["The barrier to getting through the layer from the gas has no estimate here, and may be what limits this step."], "run_times": ["a search for a fragment's layers with the learned potential PET-MAD (106 atoms): 2,197 s on 16 vCPUs (AMD EPYC).", "anneals by molecular dynamics, and relaxations with a learned potential, and not DFT (96 atoms): 116 s on one shared H100.", "relaxations with a learned potential, and not DFT (96 atoms): 2 s on one shared H100.", "rev-vdW-DF2 relaxation of a slab in our DFT code, 5 runs (96 atoms): 45 to 150 s each on 16 vCPUs (AMD EPYC).", "rev-vdW-DF2 single point on a slab in our DFT code, with a search for lower electronic states, 4 runs (96 to 115 atoms): 64 to 998 s each on 16 vCPUs (AMD EPYC, Intel Xeon).", "a search for a fragment's poses with the learned potential PET-MAD (109 atoms): 1,691 s on 16 vCPUs (AMD EPYC).", "a search for a step's saddles with the learned potential PET-MAD, 3 runs (109 to 115 atoms): 1,292 to 2,919 s each on 16 vCPUs (AMD EPYC, Intel Xeon).", "a search for a fragment's poses among spectators with the learned potential PET-MAD (115 atoms): 1,823 s on 16 vCPUs (Intel Xeon).", "rev-vdW-DF2 search for a saddle and its ends in our DFT code, with the learned potential PET-MAD choosing the steps, 3 runs (115 atoms): 749 to 2,366 s each on 16 vCPUs (AMD EPYC, Intel Xeon).", "r²SCAN+rVV10 single point on a slab in our DFT code, with a search for lower electronic states, 2 runs (96 to 115 atoms): 157 to 233 s each on 16 vCPUs (AMD EPYC, Intel Xeon).", "optB88-vdW single point on a slab in our DFT code, with a search for lower electronic states, 2 runs (96 to 115 atoms): 105 to 155 s each on 16 vCPUs (Intel Xeon).", "RPBE single point on a slab in our DFT code, with a search for lower electronic states, 2 runs (96 to 115 atoms): 42 to 125 s each on 16 vCPUs (AMD EPYC, Intel Xeon).", "rev-vdW-DF2 force constants of an adsorbate by finite differences in our DFT code, 4 runs (115 atoms): 391 to 1,846 s each on 16 vCPUs (AMD EPYC, Intel Xeon)."]}